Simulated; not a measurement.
{"series": "Se in place of the N on the dangling bonds in a stack of Si₄O₅N₂ on Si(001)", "what_changes": "the site", "about": "These values are gathered from the members' own records, and the series may have further members that aren't given here. A pair of members is compared in the methods that have both. The methods disagree on it if two put it in opposite orders, each by more than any stated margin, and it's otherwise too close to tell if one is within that margin. Signs are counted likewise. A percentage is null where the mean size is within the margin. Agreement between methods doesn't show that they're right.", "quantities": [{"quantity": "the energy that passivation takes up, in eV, with atoms exchanged with their elements and the Fermi level at mid-gap in Si", "methods_and_checks": ["Plane-wave PAW DFT, with waves that fade out about a cutoff of 510 eV and end at 561, the one k-point (¼, ¼, ¼) and 0.01 eV of Gaussian smearing. The meta-GGA r²SCAN and the screened hybrid HSE06 each relaxed all the atoms, at a fixed lattice. The learned potential PET-MAD proposed the forms. Each defect is in its lowest held charge, and a group such as OH is whole unless a note says otherwise. A layer's band edges are calculated apart, in the same functional on a k-mesh, and lined up by the potential at its inner atoms. They are the bulk material's, and lack a thin layer's confinement, though a monolayer's are those of the lone sheet. A crystal's have r²SCAN's shift from spin–orbit coupling, which nothing else has, and a glass's lie in the tails of its bands. Against 10 measured activation energies of H₂'s reaction with dangling bonds and of the H's loss, with zero-point terms, HSE06 was 0.35 eV off on average (16% of their size). That missed our marks, but beat predicting no change between like cases. The others' mean misses were: HISS 0.36 eV (17%), r²SCAN 0.39 eV (18%). At the Si and Ge of a channel, its barriers counted from H₂ in the gas were on average 0.33 eV too low (21%), and its energies to free an H atom 0.48 eV too high (18%). Some of the measured barriers count from H₂ dissolved in the oxide, which could move that first error by 0.1 eV (6%) either way. Those are all in Si, SiGe, SiC or SiO₂, and no other material's, passivant's or step's energy was checked. r²SCAN's anharmonic X–H stretches were on average 2.6% from 12 measured ones, some of them on free surfaces. That failed our check, as it did no better between like cases than predicting no change. Against 10 measured levels of dangling bonds at Si and SiC under SiO₂, HSE06 was 0.58 eV off on average (28% of the gap). That failed our check, as it did no better between like cases than predicting no change. On Si its +1/0 levels were on average 0.31 eV too low (28%), and its 0/−1 levels 0.13 eV too high (12%). On SiC those of a C adatom over a second-layer C, which may not be the measured centre, were 2.01 eV too high (62%). Against 46 measured levels of main-group defects in bulk crystals, placed in the middle of such stacks' channels, HSE06 gave a value for 43, and was 0.13 eV off on average (7% of the gap). That missed our marks, but beat predicting no change between like cases. Against 24 measured levels of transition metals placed likewise, HSE06 was 0.18 eV off on average (13% of the gap). That passed our check. Against 9 measured levels in insulators, which are less surely assigned, HSE06 gave a value for 7, and was 0.54 eV off on average (8% of the insulator's calculated gap), mostly too low. That missed our marks, but beat predicting no change between like cases. Against 36 measured valence offsets at insulators, HSE06 was 0.73 eV off on average (36% of their size), mostly too low. That missed our marks, but beat predicting no change between like cases. HSE06's isotropic hyperfine couplings were a median of 22% from 9 measured ones. That missed our marks, but beat predicting no change between like cases."], "members": [{"member": "a dangling bond on N, backed by two Si, at H144, 4.5 Å into the amorphous Si₄O₅N₂ from interface 2, Si(001) under Si₄O₅N₂", "note": "At mid-gap HSE06 has the charge −1 when bare, and 0 with the passivant.", "HSE06": -0.59, "HISS": -0.67, "r²SCAN": -0.36}, {"member": "a dangling bond on N, backed by two Si, at H146, 3.7 Å into the amorphous Si₄O₅N₂ from interface 2, Si(001) under Si₄O₅N₂", "note": "At mid-gap HSE06 has the charge −1 when bare, and 0 with the passivant.", "HSE06": -0.73, "HISS": -0.83, "r²SCAN": -0.49}], "agreement": {"margin": 0.05, "all methods": {"on_each_member's_sign": {"agree": 2, "disagree": 0}, "on_each_pair's_order": {"agree": 1, "disagree": 0}}, "HISS against HSE06": {"on_each_member's_sign": {"agree": 2, "disagree": 0}, "on_each_pair's_order": {"agree": 1, "disagree": 0}, "mean_difference": -0.09, "mean_absolute_difference_as_percent_of_the_mean_size": 13.6, "mean_absolute_difference_in_changes_between_members_as_percent_of_their_mean_size": 14.3}, "r²SCAN against HSE06": {"on_each_member's_sign": {"agree": 2, "disagree": 0}, "on_each_pair's_order": {"agree": 1, "disagree": 0}, "mean_difference": 0.235, "mean_absolute_difference_as_percent_of_the_mean_size": 35.6, "mean_absolute_difference_in_changes_between_members_as_percent_of_their_mean_size": 7.1}}}]}